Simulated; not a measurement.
{"formula": "Sc6Ru5In", "space_group": "Immm", "property": "Bader charges", "method": {"name": "r²SCAN, with Bader's analysis of the density", "program": "our DFT code", "known_error": "In our tests on over 100 crystals, our DFT code's and VASP's mean charges of an element differed by 0.01 e in the median, and by about 0.3 e at most, in perchlorates, where our DFT code's match a calculation with all the electrons."}, "notes": ["Sites are numbered by element in the order of the structure's list, and are given only where an element's atoms differ by 0.05 e or more.", "A Bader charge is not an oxidation state: in a salt it's usually smaller, and in an alloy it also counts how the atoms share the space.", "Our own script averages the atoms' charges, and gives any maximum of the density on a bond between two like atoms of a non-metal or metalloid to those atoms.", "Electrons between the atoms, as in an electride, count as an atom's unless the density has a maximum there."], "values": {"mean_charges_e": {"Sc": 1.48, "Ru": -1.6, "In": -0.87}, "charges_of_unlike_sites_e": {"Ru1": -1.64, "Ru2": -1.59, "Ru3": -1.6}, "mean_basin_volumes_Å3": {"Sc": 10.3, "Ru": 23.9, "In": 24.0}}, "structure": {"cell": {"a": 4.581, "b": 6.565, "c": 13.656}, "sites": [["Sc", "4g", 0, 0.2272, 0], ["Sc", "8l", 0, 0.2616, 0.3257], ["Ru", "2b", 0, 0.5, 0.5], ["Ru", "4i", 0, 0, 0.1679], ["Ru", "4j", 0.5, 0, 0.3385], ["In", "2c", 0.5, 0.5, 0]], "relaxed_in": "r²SCAN", "starting_structure": "a calculated one from the Alexandria database"}, "ground_state": {"method": "r²SCAN", "program": "our DFT code", "energy_above_hull_meV_per_atom": 0, "magnetic_order": "none"}, "run_times": {"this_property": ["Our DFT code, r²SCAN single point with Bader charges (12 atoms, 432 k-points): 44 s on 4 vCPUs (AMD EPYC)."]}}